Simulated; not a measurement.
{"formula": "Mg7Si8O22F2", "space_group": "Pnnm", "property": "relaxed structure and formation energy", "method": {"name": "r²SCAN", "program": "dft", "known_error": "On oxides and halides in our tests, it missed measured formation enthalpies by 0.07 eV per atom and volumes by 1% on average. Its competing phases and elements may have used any of our builds. Put on one zero, their energies agreed within 0.13 meV per atom in nine of ten, but about one magnetic run in fifty ended in another state."}, "notes": ["A learned potential took the relaxation's first steps, and DFT finished it. No distortion of lower symmetry was looked for, except any that an order of spins or orbitals brings, so the crystal may be unstable against one.", "The hull is built from a list of measured and predicted phases of these elements, in the same method. Most of those were relaxed by a learned potential and then loosely by DFT, which in a few left the potential's cell as it was.", "A label such as Mg1 counts that element's sites, in the structure's order.", "Our list of phases has no other structure of this formula, so none was compared.", "The gap in r²SCAN is typically 20 to 30% too narrow, by our tests."], "values": {"formation_energy_eV_per_atom": -3.124, "energy_above_hull_meV_per_atom": 0, "cohesive_energy_eV_per_atom": 6.04, "band_gap_eV": 5.81, "gap_is_direct": true, "least_direct_gap_eV": 5.81, "density_g_per_cm3": 2.94, "volume_Å3_per_atom": 11.35, "magnetic_order": "none", "dimensions_of_bonding": 3, "is_polar": false, "nearest_neighbours_Å": {"Si–O": 1.59, "Mg–O": 1.99, "Mg–F": 2.03}, "neighbours": {"Mg1": "2 F at 2.03 Å and 4 O at 2.06 Å [MgF₂O₄ octahedron, angles 82 to 98°]", "Mg2": "6 O (2 at 1.99, 2 at 2.08 and 2 at 2.14 Å) [MgO₆ octahedron, angles 80 to 97°]", "Mg3": "6 O (2 at 2.04, 2 at 2.09 and 2 at 2.37 Å)", "Mg4": "2 F at 2.04 Å and 4 O (2 at 2.06 and 2 at 2.10 Å) [MgF₂O₄ octahedron, angles 79 to 97°]", "Si1 and Si2": "4 O at 1.59 to 1.67 Å [SiO₄ tetrahedron, angles 99 to 118°]", "O1 and O3": "2 Si at 1.61 to 1.63 Å (138 to 141° apart)", "O2": "2 Si at 1.64 and 1.67 Å (138° apart) and 1 Mg at 2.37 Å", "O4 and O5": "1 Si at 1.62 to 1.63 Å and 3 Mg at 2.06 to 2.14 Å", "O6": "1 Si at 1.59 Å and 2 Mg at 1.99 and 2.04 Å", "F": "3 Mg (1 at 2.03 and 2 at 2.04 Å)"}, "shortest_distances_of_other_pairs_Å": {"Mg–Si": 2.88, "Si–Si": 3.02, "Mg–Mg": 3.03}, "lowest_mixture_of_other_formulas": [{"formula": "MgSiO3", "space_group": "P2_1/c", "share_of_atoms": 0.513, "formation_energy_eV_per_atom": -3.069, "structure_is_from": "the Materials Project"}, {"formula": "Mg3SiO4F2", "space_group": "Pnma", "share_of_atoms": 0.256, "formation_energy_eV_per_atom": -3.321, "structure_is_from": "the Materials Project"}, {"formula": "SiO2", "space_group": "P3_221", "share_of_atoms": 0.231, "formation_energy_eV_per_atom": -3.021, "structure_is_from": "the Materials Project"}], "energy_above_that_mixture_meV_per_atom": -2}, "structure": {"cell": {"a": 5.303, "b": 9.352, "c": 17.848}, "sites": [["Mg", "2a", 0, 0, 0], ["Mg", "4e", 0, 0, 0.1773], ["Mg", "4f", 0, 0.5, 0.2408], ["Mg", "4f", 0, 0.5, 0.4117], ["Si", "8h", 0.1723, 0.2062, 0.3287], ["Si", "8h", 0.1754, 0.2862, 0.0845], ["O", "4g", 0.1453, 0.3453, 0], ["O", "8h", 0.0556, 0.65, 0.1352], ["O", "8h", 0.0639, 0.8448, 0.3803], ["O", "8h", 0.1672, 0.1131, 0.0853], ["O", "8h", 0.1702, 0.3802, 0.3259], ["O", "8h", 0.1824, 0.1218, 0.2511], ["F", "4g", 0.3357, 0.8963, 0]], "relaxed_in": "r²SCAN", "before_relaxation": {"source": "a calculated one from the Alexandria database", "space_group": "Pnnm", "cell": {"a": 5.361, "b": 9.493, "c": 18.068}, "sites": [["Mg", "2a", 0, 0, 0], ["Mg", "4e", 0, 0, 0.1785], ["Mg", "4f", 0, 0.5, 0.2405], ["Mg", "4f", 0, 0.5, 0.4113], ["Si", "8h", 0.174, 0.2068, 0.3293], ["Si", "8h", 0.1771, 0.284, 0.0843], ["O", "4g", 0.1472, 0.3424, 0], ["O", "8h", 0.0536, 0.6517, 0.1346], ["O", "8h", 0.0619, 0.8426, 0.3811], ["O", "8h", 0.1677, 0.1119, 0.0858], ["O", "8h", 0.171, 0.3799, 0.3253], ["O", "8h", 0.1839, 0.1201, 0.2527], ["F", "4g", 0.3353, 0.8974, 0]]}}, "notes_on_the_results": {"notes": ["Through their 4 O and 2 F, Mg1 and Mg4 each share edges with 6 Mg, and corners with 4 Si. Through its 6 O, Mg2 shares edges with 5 Mg, and corners with 6 Si. Through its 6 O, Mg3 shares edges with 3 Mg and 2 Si, and corners with 4 Si. Through its 4 O, Si1 shares an edge with 1 Mg, and corners with 4 Mg and 2 Si (Si–O–Si 138 to 141°). Through its 4 O, Si2 shares corners with 4 Mg and 3 Si (Si–O–Si 138 to 141°).", "The formation energy is relative to hcp Mg, diamond Si, O₂ molecules and F₂ molecules.", "The relaxed crystal is itself among the listed phases, one from the Materials Project, and the Materials Project or the COD lists a sample in its space group.", "No moments survive from a start with parallel spins.", "The band gap is direct, at Γ."]}, "run_times": {"relaxation_and_ground_state": ["The learned potential PET-MAD, first guess at the structure, which DFT may not use (78 atoms): 26 s on 4 vCPUs (AMD EPYC).", "r²SCAN single point, 2 runs (78 atoms): 17 s (12 k-points, spin-polarised) and 26 s (60 k-points) on 16 vCPUs.", "r²SCAN relaxation (78 atoms, 12 k-points, 5 steps): 15 s on 16 vCPUs (AMD EPYC).", "r²SCAN single point with band energies, 2 runs (78 atoms, 12 k-points): 12 s (bands at 4 k-points) and 23 s (bands at 22 k-points) on 16 vCPUs.", "Together these used 27 vCPU-minutes."]}}